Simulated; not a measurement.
{"material": "amorphous SiO₂/largely crystalline HfO₂ with an oxide layer of 75% In and 25% Mg", "family": "dipole layers between amorphous silica and largely crystalline hafnia", "design": {"dopant": "Mg", "codopant": "In", "share": 75}, "added_cations_1e14_per_cm2": {"In": 5.44, "Mg": 1.81}, "method": "Learned potentials made this structure. NEP89 quenched the two films, and PET-MAD relaxed them, and then, with every mass set to 25 u, melted the middle of the stack at 5000 K, held it at 3200 K for 4.5 ps, cooled it to 1400 K in 9 ps and then to 100 K, and relaxed it. r²SCAN at 500 eV (PAW, Γ point, dipole correction) then relaxed it for up to 12 steps, towards 0.12 eV/Å. Atoms tagged 0 stayed where the potentials put them, and those tagged 2 moved as one body. The undoped stacks' and crystalline oxides' values were calculated beforehand in the DFT code, with the same PAW files. A threshold shift is the vacuum step of a blank, which is the same stack with a layer of HfO₂, less this stack's.", "check_against_measurements": "This method missed its check: for six elements, differences between mean shifts were 0.32 V off, where 0.25 was allowed and predicting no change gives 0.44. That supports a large change's direction, and not its size. The other quantities are unchecked. No measured shift was compared for In.", "limits": "There is no silicon channel, gate metal or fixed charge, and the layer was put at the interface by hand. The potentials have no explicit long-range electrostatics. PET-MAD's energies favour large dipoles more than r²SCAN's do, so it probably exaggerates differences between layers. The slab's free faces can set its gap. The melt's height is fixed by an assumed volume for each oxide, which the added thickness mostly repeats.", "note": "This is one small glass. Its step scatters from glass to glass by 0.6 to 1.2 V, depending on the layer, so only the mean of many is a prediction. A state's shares are as the DFT code divides it among the atoms, and another division would give other shares.", "zero_of_the_shifts": "The blank only adds HfO₂ to HfO₂, which should shift nothing, yet its vacuum step lies 0.26 ± 0.05 V from that of the stack with no layer, for an unknown cause. So the zero of these shifts is unsure by about that much, and those from the blank were mostly more negative than the measured ones.", "threshold_shift_of_all_cells_V": {"mean": -0.276, "standard_error": 0.065, "cells": 128, "mean_from_the_stack_with_no_layer": -0.012}, "r2SCAN": {"vacuum_step_hafnia_less_silica_eV": -1.952, "slab_gap_eV": 3.375, "highest_filled_state_shares": {"O": 0.94, "Si": 0.04, "Hf": 0.0, "Mg": 0.01, "In": 0.0}, "lowest_empty_state_shares": {"O": 0.57, "Si": 0.02, "Hf": 0.1, "Mg": 0.02, "In": 0.3}, "threshold_shift_V": 0.359, "largest_force_left_eV_per_angstrom": 0.103, "dopants": {"In": {"effective_coordination_number": 4.65, "oxygen_bond_angstrom": 2.121, "share_of_its_oxygens_on_Si": 0.32, "share_of_its_oxygens_on_Hf": 0.76}, "Mg": {"effective_coordination_number": 3.57, "oxygen_bond_angstrom": 1.944, "share_of_its_oxygens_on_Si": 0.71, "share_of_its_oxygens_on_Hf": 0.71}}, "Si_O_Si_bridges": 40, "oxygens_on_one_Si": 16, "O_O_bonds": 0}, "structure_from_the_learned_potentials": {"cell_angstrom": [10.5, 10.5, 29.0], "elements": "O O O Si O Si O Si O O O Si Si O Si O Si O O Si O O O Si Si O O O Si Si O Si O Si O Si O Si O Si O O Si O Si O O O O Si O O O O O O O O O O Si O Si O Si O O O O O Si O O O O O Hf O Hf Hf Hf Hf O O O O Hf O O Hf O O Hf O O Hf O O Hf O O O Hf O O O O Hf O Hf Hf O O O Hf O Hf O Hf O Hf O O Hf O O O O O O O O O O Hf Hf O Hf O Hf O O Hf O Mg O O O O O In O O O In Mg In In O In O In O", "tags": "0001011001011100000101101101110001101010100110110100101011000011010100011111211122112121222222122211211121212212221112121112222121121121221221121111111111111111111", "positions_angstrom": [[5.747, 2.725, 7.777], [1.735, 3.892, 5.808], [0.318, 4.396, 7.954], [6.218, 3.076, 9.279], [6.294, 5.914, 7.637], [3.509, 3.801, 10.655], [2.382, 4.49, 9.732], [0.259, 4.372, 6.327], [9.318, 0.576, 5.546], [0.542, 4.66, 13.151], [5.131, 6.697, 5.541], [0.621, 6.59, 15.912], [0.89, 4.981, 9.352], [2.014, 0.126, 11.325], [8.843, 1.992, 6.206], [10.344, 5.91, 5.924], [7.461, 5.685, 8.739], [9.013, 8.357, 6.186], [1.593, 8.544, 7.91], [6.384, 7.595, 11.047], [6.5, 4.325, 5.586], [5.488, 8.643, 10.12], [0.077, 10.127, 12.779], [5.953, 2.95, 6.188], [1.485, 8.054, 9.428], [5.587, 6.631, 12.061], [3.918, 0.04, 8.773], [10.326, 4.635, 10.512], [9.856, 4.426, 12.033], [4.209, 8.908, 9.175], [9.634, 3.344, 5.717], [9.035, 6.769, 6.388], [1.346, 0.962, 8.579], [2.604, 1.443, 12.043], [3.465, 4.317, 12.217], [6.416, 5.857, 6.007], [0.401, 8.791, 10.39], [2.049, 9.017, 6.428], [6.677, 1.79, 10.041], [10.226, 0.905, 8.61], [7.228, 6.626, 10.031], [4.352, 7.884, 7.88], [3.193, 3.701, 6.536], [0.988, 6.563, 9.301], [7.368, 9.742, 13.078], [0.735, 9.336, 5.57], [2.95, 8.319, 10.04], [6.669, 5.056, 14.868], [9.304, 1.963, 7.776], [5.352, 1.48, 13.556], [8.743, 6.346, 7.961], [9.842, 10.011, 7.883], [5.02, 7.655, 15.144], [4.4, 3.028, 5.623], [7.352, 8.676, 11.848], [3.531, 5.275, 7.017], [5.012, 3.946, 10.043], [3.103, 2.245, 10.74], [7.236, 1.981, 5.871], [2.794, 10.474, 6.535], [9.833, 9.723, 6.283], [7.792, 6.409, 5.433], [0.469, 10.167, 11.2], [9.401, 2.844, 12.08], [3.943, 6.858, 6.643], [9.96, 0.727, 10.272], [7.516, 4.09, 9.056], [5.912, 10.469, 13.244], [2.828, 7.73, 5.83], [3.059, 2.506, 7.658], [2.815, 0.906, 7.888], [3.788, 1.318, 13.114], [2.506, 0.441, 18.584], [2.183, 2.701, 15.478], [0.892, 2.969, 17.741], [9.611, 6.379, 15.467], [0.415, 5.612, 23.137], [2.173, 5.593, 19.23], [9.958, 1.576, 13.557], [0.348, 2.0, 19.417], [2.166, 8.276, 22.032], [7.414, 5.612, 23.137], [7.332, 0.118, 16.857], [10.321, 0.744, 17.977], [7.416, 6.864, 21.553], [3.95, 2.456, 17.54], [9.164, 8.275, 22.035], [5.565, 3.023, 19.949], [7.413, 4.14, 21.749], [5.662, 3.025, 22.039], [0.414, 9.391, 21.749], [9.163, 4.464, 23.564], [7.416, 0.36, 23.143], [7.412, 1.614, 21.561], [8.472, 5.385, 18.848], [0.414, 0.359, 23.143], [5.669, 9.713, 23.564], [2.164, 4.462, 23.566], [3.904, 1.978, 19.478], [5.178, 0.482, 19.091], [7.417, 9.393, 21.746], [5.391, 8.119, 19.795], [7.433, 6.992, 19.234], [10.431, 0.657, 15.369], [5.659, 1.656, 23.515], [2.27, 10.199, 15.53], [2.163, 6.904, 23.504], [0.701, 7.058, 19.398], [5.664, 6.907, 23.507], [3.913, 5.612, 23.135], [5.303, 5.879, 15.992], [3.911, 4.139, 21.747], [9.162, 9.711, 23.567], [9.166, 1.654, 23.515], [2.266, 4.064, 14.038], [8.293, 0.592, 12.793], [3.944, 9.411, 18.84], [2.162, 1.652, 23.518], [1.594, 1.176, 16.65], [5.662, 4.466, 23.561], [5.637, 1.277, 17.052], [4.029, 4.974, 14.672], [5.419, 1.673, 15.168], [2.162, 3.022, 22.042], [0.414, 6.864, 21.552], [3.915, 6.865, 21.552], [2.167, 9.71, 23.562], [9.094, 2.815, 14.979], [9.167, 6.905, 23.509], [0.607, 7.092, 17.46], [2.226, 8.266, 19.88], [0.414, 1.612, 21.56], [3.676, 7.674, 17.787], [9.144, 2.911, 19.881], [9.162, 3.024, 22.041], [4.119, 6.353, 19.323], [3.911, 1.613, 21.56], [5.667, 8.276, 22.033], [9.254, 7.862, 19.815], [3.916, 0.359, 23.142], [3.919, 9.392, 21.748], [2.138, 2.838, 19.981], [7.35, 3.809, 19.284], [0.414, 4.139, 21.75], [0.646, 9.461, 14.554], [4.746, 9.843, 16.908], [7.208, 2.678, 17.624], [8.561, 5.214, 12.565], [1.558, 5.248, 15.746], [6.009, 5.535, 19.562], [6.646, 8.824, 16.044], [7.873, 9.042, 14.435], [6.728, 7.15, 17.298], [1.416, 2.159, 12.941], [5.538, 4.795, 12.952], [8.084, 1.694, 11.202], [8.678, 4.848, 14.596], [3.304, 8.504, 15.826], [6.054, 2.752, 12.838], [2.462, 4.235, 17.391], [4.317, 5.15, 17.604], [8.831, 1.511, 16.659], [1.408, 7.746, 15.048]]}, "structure_after_r2SCAN": {"cell_angstrom": [10.5, 10.5, 29.0], "elements": "O O O Si O Si O Si O O O Si Si O Si O Si O O Si O O O Si Si O O O Si Si O Si O Si O Si O Si O Si O O Si O Si O O O O Si O O O O O O O O O O Si O Si O Si O O O O O Si O O O O O Hf O Hf Hf Hf Hf O O O O Hf O O Hf O O Hf O O Hf O O Hf O O O Hf O O O O Hf O Hf Hf O O O Hf O Hf O Hf O Hf O O Hf O O O O O O O O O O Hf Hf O Hf O Hf O O Hf O Mg O O O O O In O O O In Mg In In O In O In O", "tags": "0001011001011100000101101101110001101010100110110100101011000011010100011111211122112121222222122211211121212212221112121112222121121121221221121111111111111111111", "positions_angstrom": [[5.747, 2.725, 7.777], [1.735, 3.892, 5.808], [0.318, 4.396, 7.954], [6.198, 3.098, 9.27], [6.294, 5.914, 7.637], [3.491, 3.819, 10.583], [2.349, 4.505, 9.69], [0.259, 4.372, 6.327], [9.318, 0.576, 5.546], [0.45, 4.712, 13.074], [5.131, 6.697, 5.541], [0.507, 6.613, 15.744], [0.861, 5.009, 9.336], [2.003, 0.137, 11.264], [8.843, 1.992, 6.206], [10.344, 5.91, 5.924], [7.461, 5.685, 8.739], [9.013, 8.357, 6.186], [1.593, 8.544, 7.91], [6.379, 7.616, 11.012], [6.5, 4.325, 5.586], [5.492, 8.662, 10.092], [0.046, 10.173, 12.72], [5.953, 2.95, 6.188], [1.485, 8.066, 9.427], [5.546, 6.679, 12.02], [3.918, 0.04, 8.773], [10.262, 4.682, 10.459], [9.759, 4.486, 11.964], [4.204, 8.914, 9.163], [9.634, 3.344, 5.717], [9.035, 6.769, 6.388], [1.346, 0.962, 8.579], [2.586, 1.473, 11.944], [3.421, 4.332, 12.14], [6.416, 5.857, 6.007], [0.39, 8.809, 10.366], [2.049, 9.017, 6.428], [6.601, 1.8, 10.037], [10.226, 0.905, 8.61], [7.219, 6.626, 10.022], [4.352, 7.884, 7.88], [3.193, 3.701, 6.536], [0.974, 6.584, 9.306], [7.359, 9.792, 12.981], [0.735, 9.336, 5.57], [2.952, 8.318, 10.039], [6.562, 5.054, 14.809], [9.304, 1.963, 7.776], [5.32, 1.509, 13.43], [8.743, 6.346, 7.961], [9.842, 10.011, 7.883], [4.955, 7.653, 14.965], [4.4, 3.028, 5.623], [7.367, 8.689, 11.792], [3.531, 5.275, 7.017], [4.997, 4.002, 9.995], [3.122, 2.253, 10.643], [7.236, 1.981, 5.871], [2.794, 10.474, 6.535], [9.833, 9.723, 6.283], [7.792, 6.409, 5.433], [0.457, 10.19, 11.158], [9.338, 2.9, 12.011], [3.943, 6.858, 6.643], [9.949, 0.751, 10.257], [7.516, 4.09, 9.056], [5.895, 10.509, 13.096], [2.828, 7.73, 5.83], [3.059, 2.506, 7.658], [2.815, 0.906, 7.888], [3.748, 1.331, 13.033], [2.346, 0.397, 18.444], [2.03, 2.705, 15.324], [0.72, 2.943, 17.574], [9.494, 6.433, 15.296], [0.238, 5.578, 22.949], [1.988, 5.587, 19.04], [9.935, 1.631, 13.454], [0.173, 1.976, 19.245], [1.989, 8.242, 21.845], [7.237, 5.579, 22.949], [7.211, 0.093, 16.776], [10.18, 0.696, 17.839], [7.238, 6.831, 21.366], [3.768, 2.377, 17.352], [8.987, 8.242, 21.848], [5.384, 2.992, 19.758], [7.235, 4.107, 21.562], [5.484, 2.991, 21.851], [0.236, 9.357, 21.562], [8.986, 4.431, 23.377], [7.238, 0.326, 22.955], [7.235, 1.58, 21.374], [8.302, 5.364, 18.648], [0.237, 0.325, 22.956], [5.492, 9.679, 23.377], [1.987, 4.429, 23.379], [3.731, 1.926, 19.3], [5.016, 0.432, 18.941], [7.24, 9.36, 21.558], [5.201, 8.088, 19.614], [7.28, 6.969, 19.064], [10.316, 0.672, 15.257], [5.482, 1.623, 23.328], [2.131, 10.171, 15.417], [1.985, 6.871, 23.317], [0.537, 7.053, 19.203], [5.487, 6.874, 23.319], [3.736, 5.578, 22.947], [5.181, 5.894, 15.893], [3.734, 4.105, 21.559], [8.985, 9.677, 23.38], [8.989, 1.621, 23.328], [2.171, 4.094, 13.924], [8.275, 0.64, 12.704], [3.797, 9.371, 18.618], [1.984, 1.619, 23.33], [1.482, 1.165, 16.522], [5.484, 4.433, 23.373], [5.519, 1.257, 16.916], [3.913, 5.002, 14.58], [5.402, 1.675, 15.038], [1.985, 2.988, 21.854], [0.237, 6.83, 21.364], [3.737, 6.831, 21.364], [1.99, 9.676, 23.375], [9.019, 2.833, 14.885], [8.989, 6.872, 23.321], [0.475, 7.176, 17.272], [2.081, 8.232, 19.685], [0.237, 1.578, 21.372], [3.551, 7.621, 17.558], [8.969, 2.893, 19.706], [8.985, 2.99, 21.853], [3.949, 6.332, 19.157], [3.734, 1.58, 21.372], [5.49, 8.242, 21.845], [9.082, 7.851, 19.643], [3.739, 0.326, 22.955], [3.742, 9.358, 21.561], [1.974, 2.81, 19.798], [7.175, 3.795, 19.125], [0.237, 4.105, 21.562], [0.467, 9.44, 14.484], [4.626, 9.827, 16.723], [7.059, 2.67, 17.467], [8.449, 5.252, 12.485], [1.42, 5.254, 15.636], [5.846, 5.521, 19.41], [6.548, 8.827, 15.882], [7.862, 9.125, 14.356], [6.59, 7.157, 17.146], [1.38, 2.218, 12.784], [5.478, 4.831, 12.867], [8.062, 1.744, 11.122], [8.57, 4.845, 14.515], [3.212, 8.49, 15.58], [5.998, 2.803, 12.738], [2.308, 4.209, 17.248], [4.184, 5.09, 17.482], [8.701, 1.487, 16.521], [1.312, 7.726, 14.848]]}, "run_times": ["melt and quench of 2 cells with the learned potential PET-MAD, 64 runs (163 atoms): 2,043 to 5,865 s each on 4 vCPUs (AMD EPYC, Intel Xeon).", "r²SCAN relaxation, 128 runs (163 atoms): 87 to 713 s each on 16 vCPUs (AMD EPYC, Intel Xeon).", "HSE06 single point, 4 runs (163 atoms): 634 to 851 s each on 16 vCPUs (AMD EPYC, Intel Xeon)."]}